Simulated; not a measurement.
{"fragment": "CH3CH2O", "formula": "C2H5O", "covered_by": "Cl*, 10 in the cell, or 8.9 a nm²", "face": "Mo(110)", "about": "Part of a network of reactions for the thermal atomic layer deposition of Mo on itself. The slab was cut from the crystal at rev-vdW-DF2's lattice (a = 3.149 Å), and is 6.7 Å thick, with its lowest 50% of atoms held. In rev-vdW-DF2's tests of this slab with Cl, CO and an adatom, a finer k-mesh than the energies' moved an energy of adsorption by up to 0.03 eV (1.5%), a wider cell (where the site was the same) by 0.02 eV (0.8%), and more held layers by 0.02 eV (0.9%), where the percentages are of those energies' mean size. ", "method": "Plane-wave PAW DFT in our DFT code. rev-vdW-DF2 made the structures and vibrations, from starts that learned potentials proposed, and r²SCAN+rVV10, optB88-vdW and RPBE are single points on those structures. optB88-vdW is close kin to rev-vdW-DF2, so their agreement shows little. RPBE has no dispersion, so it binds large fragments too weakly, to the slab and to each other. A star marks what is adsorbed. Energies are electronic, with no zero-point energy unless they say so. PET-MAD ran with D3 dispersion. The slab is Mo64, with its lowest 32 atoms held, in a cell of 1.12 nm² by 25 Å, with a dipole correction. Its k-mesh is 2×2 shifted for structures and 3×3 for energies, which are extrapolated from a Gaussian smearing of 0.2 eV. Each energy had a search for lower electronic states. rev-vdW-DF2's also tested for a magnet, and the other methods have spin only where it found one. In a bond or a structure the slab's atoms are marked (s) and the layer's (l), and z is from the slab's highest atom under the layer alone. Atoms count as bonded within 1.22 times the sum of their covalent radii plus 0.1 Å, and hollows of different stacking aren't told apart. Wavenumbers are with the slab held still, so by the reduced mass the stretch of a bond to one of its atoms is too low, by up to about half where that atom is much the lighter. The layer is held still too, so the stretch of a heavy atom's bond to one of its light atoms can be several times too low. The layer's copies are spectators, and whatever the equation names is added to them. Every structure has that same count, which stay whole on the slab but are arranged anew, and its energy is taken against the layer alone, as its own search arranged it, which needn't be the lowest way. What is added can squeeze the spectators into the rest of a small cell, which can cost more than on a wide face at this coverage. Only a metal atom that is added, bare or in a complex, may bond to spectators, and not if one of its ligands is their like. Any other bond to one counts as another species, and so as another step. Whether such a layer would form, or last at a process's temperature, isn't tested here.", "the_layer_alone_in_rev-vdW-DF2": {"copies_by_their_bonds": {"Cl to 3 Mo": 10}}, "known_errors": ["Against 9 binding energies of H, O and small molecules on Ru, Rh and Ir, derived from measurements, the mean absolute error was 0.33 eV (29% of the mean size) in rev-vdW-DF2, 0.49 (43%) in r²SCAN+rVV10, 0.33 (29%) in optB88-vdW and 0.29 (25%) in RPBE. In rev-vdW-DF2, all of them were too strong. RPBE's error is mostly that of NH₃ and two alkanes, which it binds too weakly or not at all. In rev-vdW-DF2, 7 differences between them of over 0.2 eV (0.61 on average) were 25% off, and 100% had the right sign. So rev-vdW-DF2 missed our pass mark (0.2 eV and 25%, with differences under 50% off and 85% right in sign). Trends between faces are barely tested. No measured case had a halogen, a precursor or a large ligand, or was on Mo or a compound.", "That check is of clean faces. Among spectators only two values were checked, water's binding among O on Ru and CO's barrier to burning among O on Rh (with 0.44 of a layer, against the measured 0.5), and the mean absolute error was 0.18 eV (20% of the mean size) in rev-vdW-DF2, 0.33 (37%) in r²SCAN+rVV10, 0.18 (21%) in optB88-vdW and 0.27 (30%) in RPBE. These are too few for a pass.", "A lower arrangement may exist. A fragment that is no step's reactant has seldom had such a start.", "Of 161 random states and tops on covered faces, a search twice as long from another seed found one lower by over 0.1 eV for 29 (18%), by 1.12 eV at most, and only a higher one for 25. It found one for 1 of the 2 that had none.", "In 14 random cases with no spin in the narrower cells, VASP's r²SCAN+rVV10 gave the saddles' heights over their two ends within 0.008 eV of this program's on average (1.0% of their mean size), and 0.04 eV at worst."], "search": "The learned potential PET-MAD relaxed 72 starts, and then 32 changes to the lowest. Another learned potential relaxed the lowest again. DFT relaxed 4 of the proposed structures.", "reaction": "2 CH4(g) + H2O(g) → CH3CH2O* + 2.5 H2(g)", "its_energy_eV": {"covered": {"rev-vdW-DF2": 1.02, "r²SCAN+rVV10": 0.98, "optB88-vdW": 0.93, "RPBE": 2.76, "range": "1.83 eV, 129% of their mean size (0.09 eV without RPBE)", "signs": "agree"}, "clean": {"rev-vdW-DF2": -0.16, "r²SCAN+rVV10": -0.14, "optB88-vdW": -0.27, "RPBE": 0.97}}, "rise_from_the_clean_face_eV": {"rev-vdW-DF2": 1.18, "r²SCAN+rVV10": 1.12, "optB88-vdW": 1.2, "RPBE": 1.8, "range": "0.68 eV, 51% of their mean size (0.08 eV without RPBE)", "signs": "agree"}, "in_rev-vdW-DF2": {"bonded": "O to 3 Mo", "bonded_on_the_clean_face": "O to 3 Mo", "bonds_to_the_slab_Å": {"O8–Mo(s)": [2.12, 2.17, 2.23]}, "own_bonds_Å": {"C1–H2": 1.1, "C1–H3": 1.1, "C1–H4": 1.09, "C1–C5": 1.51, "C5–H6": 1.1, "C5–H7": 1.1, "C5–O8": 1.47}, "bader_charge_e": -0.55, "bader_charges_e": {"C1": 0.02, "H2": 0.01, "H3": 0.01, "H4": 0.02, "C5": 0.42, "H6": 0.03, "H7": 0.04, "O8": -1.1}, "work_function_eV": {"the_layer_alone": 4.63, "with_it": 4.14}, "wavenumbers_cm-1": "131 162 167 215 239 331 422 478 784 814 979 1074 1118 1270 1342 1359 1425 1432 1445 2954 2960 3008 3027 3063", "to_the_nearest_spectators_Å": ["H7–Cl(l) 2.64", "H4–Cl(l) 2.66", "H4–Cl(l) 2.69"], "structure_Å": "C1 0.00 0.00 3.42; H2 -0.13 -0.11 4.51; H3 -0.08 1.07 3.18; H4 1.01 -0.34 3.16; C5 -1.07 -0.83 2.75; H6 -2.07 -0.51 3.06; H7 -0.95 -1.89 3.00; O8 -1.07 -0.75 1.28; Mo(s) -2.66 -1.51 -0.08; Mo(s) 0.17 -1.61 -0.21; Mo(s) -0.67 0.91 -0.07; Cl(l) -2.81 -3.31 1.77; Cl(l) 1.42 -2.56 1.75; Cl(l) 3.24 0.01 1.69"}, "run_times": ["a search for a fragment's layers with the learned potential PET-MAD (80 atoms): 1,005 s on 16 vCPUs (AMD EPYC).", "anneals by molecular dynamics, and relaxations with a learned potential, and not DFT (74 atoms): 76 s on one shared H100.", "relaxations with a learned potential, and not DFT, 2 runs (74 to 82 atoms): 2 s each on one shared H100.", "rev-vdW-DF2 relaxation of a slab in our DFT code, 9 runs (74 to 82 atoms): 46 to 506 s each on 16 vCPUs (AMD EPYC, Intel Xeon).", "rev-vdW-DF2 single point on a slab in our DFT code, with a search for lower electronic states, 4 runs (74 to 82 atoms): 24 to 700 s each on 16 vCPUs (AMD EPYC).", "a search for a fragment's poses with the learned potential PET-MAD (72 atoms): 325 s on 16 vCPUs (AMD EPYC).", "a search for a fragment's poses among spectators with the learned potential PET-MAD (82 atoms): 418 s on 16 vCPUs (Intel Xeon).", "r²SCAN+rVV10 single point on a slab in our DFT code, with a search for lower electronic states, 2 runs (74 to 82 atoms): 152 to 212 s each on 16 vCPUs (AMD EPYC).", "optB88-vdW single point on a slab in our DFT code, with a search for lower electronic states, 2 runs (74 to 82 atoms): 42 to 344 s each on 16 vCPUs (AMD EPYC, Intel Xeon).", "RPBE single point on a slab in our DFT code, with a search for lower electronic states, 2 runs (74 to 82 atoms): 41 to 56 s each on 16 vCPUs (AMD EPYC).", "rev-vdW-DF2 force constants of an adsorbate by finite differences in our DFT code, 2 runs (82 atoms): 375 to 596 s each on 16 vCPUs (AMD EPYC)."]}